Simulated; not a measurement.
{"formula": "PbBiO2Cl", "space_group": "Cmcm", "property": "lattice thermal conductivity", "of": {"temperature_K": 600}, "method": {"name": "the phonons' Boltzmann equation with three-phonon, four-phonon and isotope scattering, and wave-like tunnelling between branches, on forces from r²SCAN", "program": "The DFT code, phono3py 4.13 and FourPhonon 1.3, with our own scripts for the force constants", "known_error": "In our tests near 300 K, some in PBEsol, crystals that were too anharmonic for this method or had imaginary modes came out at 0.3 to 4 times the measured value."}, "notes": ["Wavevectors q are in the reciprocal axes of the conventional cell. After ≡ comes the shortest equivalent one.", "The vibrations are calculated without spin–orbit coupling, which can shift them with such heavy atoms.", "The remaining notes are on the crystal's structure and ground state.", "With spin–orbit coupling a gap in r²SCAN is usually too narrow, so it needn't be nearer the real one than the gap without."], "caution": "Some of these results are doubtful; see the notes after them.", "structure": {"cell": {"a": 5.649, "b": 12.501, "c": 5.592}, "sites": [["Pb", "4c", 0, 0.1064, 0.25], ["Bi", "4c", 0, 0.4118, 0.25], ["O", "8e", 0.2634, 0, 0], ["Cl", "4c", 0, 0.7549, 0.25]], "relaxed_in": "r²SCAN", "starting_structure": "a measured one from the Crystallography Open Database"}, "values": {"conductivity_W_per_m_K": null}, "ground_state": {"method": "r²SCAN", "program": "dft", "energy_above_hull_meV_per_atom": 0, "magnetic_order": "none"}, "notes_on_the_results": {"notes": ["The conductivity isn't settled, since at 600 K the calculated widths of its phonons are on average 9.2% of their frequencies, and we trust this perturbation theory only up to 8%. The fitted force constants give no imaginary phonon.", "The solution itself came to 1.40 W/(m K), as a mean over directions. That and the figures below may be far off, and count as no values. In our tests, crystals that were too anharmonic mostly came out at 0.4 to 0.9 times their measured conductivities, but CuI at 4 times. The force constants were fitted to the forces in 128 randomly displaced supercells, with Born charges found by perturbation theory with r²SCAN.", "By direction, the solution came to 1.80 W/(m K) along a, 0.47 along b and 1.95 along c.", "The heat capacity is 2.03 MJ/(m³ K). In displacements as large as classical thermal motion's, the cubic forces are 23% of the harmonic ones. The strongest bonds set that figure, which says little of a loosely held atom. Over all the modes, most of which carry little heat, the phonons' widths are on average 9.2% of their frequencies. Four-phonon collisions make 19% of the scattering of those that carry the heat.", "Half of the heat is carried by phonons below 49 cm⁻¹, and nine tenths below 329, in a spectrum that reaches 558. Half is carried by free paths of over 5.2 nm, in modes that hold 4.7% of the heat capacity. Half is carried by phonons that are faster than 1.8 km/s, and half by those that live longer than 3.7 ps. These medians follow whichever modes still carry the heat, so more scattering can raise them. Those figures are of the mean over directions. In the worst one, half of the heat is carried by modes that hold 0.47% of the heat capacity, and the carriers' velocities have a median component that way of 1.1 km/s, and their lifetimes a median of 5.8 ps. In the best, those are 3.4%, 1.5 km/s and 3.4 ps.", "By frequency, in steps of 50 cm⁻¹ from zero, the shares of the heat are 53, 21, 2, 1, 2, 6, 7 and 4%, with 4% above 400. By branch, counted from the lowest at each wavevector, the first 6 carry 16, 23, 22, 6, 3 and 1%, and the other 24 together 28%.", "These are the 8 modes with the largest shares of the heat on this mesh of 990 wavevectors, each with its number of equivalent wavevectors, its frequency, speed and lifetime, and their joint share: branch 3 at q = (0, 0, 1/11), ×2, 22 cm⁻¹, 4.0 km/s, 19 ps, 1.9%; branch 2 at q = (1/9, 0, 1/11), ×4, 21 cm⁻¹, 2.3 km/s, 20 ps, 1.4%; branch 3 at q = (1/9, 0, 0), ×2, 25 cm⁻¹, 3.8 km/s, 12 ps, 1.3%; branch 2 at q = (1/9, 1/5, 1/11), ×8, 22 cm⁻¹, 2.2 km/s, 10 ps, 1.1%; branch 3 at q = (1/9, 1/5, 1/11), ×8, 31 cm⁻¹, 3.1 km/s, 5.1 ps, 1.0%; branch 3 at q = (1/9, 0, 1/11), ×4, 30 cm⁻¹, 3.4 km/s, 7.2 ps, 1.0%; branch 3 at q = (0, 1/5, 1/11), ×4, 24 cm⁻¹, 3.6 km/s, 7.0 ps, 1.0%; branch 3 at q = (1/9, 1/5, 0), ×4, 27 cm⁻¹, 3.4 km/s, 6.4 ps, 1.0%. The modes nearest Γ also stand for the longer waves that the mesh misses, so their shares, and those of the lowest frequencies, depend on the mesh. The four-phonon rates are sampled at random, so the lifetime and share of a mode that is scattered mostly that way can be far off.", "It would be 22% higher without four-phonon scattering, the same with one isotope of each element, and 1% lower by relaxation times, which treat every collision as resisting the flow. Tunnelling between modes gives 20% of it, or 0.28 W/(m K), which is left out of the shares of the heat above. Our own correction for the longest sound waves, which phono3py's mesh samples poorly, gives 5% of the conductivity. In grains of 100 nm, whose walls scatter every phonon, it is 1.30 W/(m K), or 93% as much. That includes 0.28 W/(m K) of tunnelling, which was calculated again with the walls' scattering added to the modes' widths. Of the heat in those grains, tunnelling aside, half is carried below 50 cm⁻¹ and nine tenths below 331, and the lowest three branches carry 58%. With tunnelling, the conductivity within such a grain is 1.67 W/(m K) along a, 0.42 along b and 1.80 along c. Tunnelling isn't calculated again for the mean values without four-phonon scattering and with one isotope of each element, but is held at 0.28 W/(m K).", "By the fitted force constants, the lowest optical mode at Γ is 69 cm⁻¹, moving the atoms mostly along a, with 99% of its kinetic energy on Pb; and the lowest mode of the waves that double the cell, at the zone-boundary point q = (1, 0, 0) ≡ (0, 1, 0), is 22 cm⁻¹, moving the atoms mostly along a, with 49% of its kinetic energy on Pb and 45% on Bi. Under 40 cm⁻¹ the fit can be off by tens of cm⁻¹, and can hide a weak instability. A mode can be low because its atoms are heavy, so these shares needn't show which atom is held most loosely.", "At 600 K its phonons are strongly damped. Heat then also shifts their frequencies, which is left out, and can change the value by a third or more.", "A separate calculation of its harmonic spectrum, by frozen waves, found no imaginary mode at its own wavevectors.", "The remaining notes are on the crystal's structure and ground state.", "Without spin–orbit coupling, a wide gap in r²SCAN of an oxide of Bi is typically within about 10% of the measured edge of absorption."]}, "run_times": {"this_property": ["Drawing of randomly displaced supercells: 1 s on 4 vCPUs (AMD EPYC).", "r²SCAN single point, 112 runs: from 9 s (30 atoms, 4 k-points) to 35 s (40 atoms, 2×2×2 k-mesh) on 4 vCPUs (AMD EPYC), summing to 35 min.", "r²SCAN single point, 20 runs: from 9 s (50 atoms, 6 k-points) to 16 s (50 atoms, 2×2×2 k-mesh) on 16 vCPUs (AMD EPYC), summing to 3.8 min.", "r²SCAN DFPT permittivity and Born charges with their ground state (10 atoms, 96 k-points, further k-points of its own for the field's response): 30 s on 16 vCPUs (Intel Xeon).", "phono3py and FourPhonon, phonon Boltzmann transport with three-phonon scattering and randomly sampled four-phonon processes, after a fit of force constants to given forces (10 atoms, 990 three-phonon q-points): 4.9 min on 16 vCPUs (AMD EPYC).", "Together these used 4.8 vCPU-hours."]}}